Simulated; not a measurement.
{"formula": "KZn4SbO7", "space_group": "P6_3mc", "property": "lattice thermal conductivity", "of": {"temperature_K": 600}, "method": {"name": "the phonons' Boltzmann equation with three-phonon, four-phonon and isotope scattering, and wave-like tunnelling between branches, on forces from r²SCAN", "program": "The DFT code, phono3py 4.13 and FourPhonon 1.3, with our own scripts for the force constants", "known_error": "In our test of r²SCAN near 300 K on 7 crystals with such strongly damped phonons, it was typically a factor of 1.4 from the measured value, and mostly too low."}, "notes": ["The conductivity is a mean over directions, for the perfect lattice as it is at 0 K, whether or not that survives to this temperature.", "The force constants were fitted to the forces in 54 randomly displaced supercells, with Born charges found by perturbation theory with r²SCAN.", "The strongest bonds set the cubic forces' share, which says little of a loosely held atom.", "The carriers' medians are weighted by the heat that each mode carries, and that of the free path needn't be the product of the other two. These medians follow whichever modes still carry the heat, so more scattering can raise them.", "Branches are counted from the lowest at each wavevector.", "The phonons' mesh has 245 wavevectors, and a listed mode's share of the heat is that of all its equivalent wavevectors together. The modes nearest Γ also stand for the longer waves that the mesh misses, so their shares, and those of the lowest frequencies, depend on the mesh. The four-phonon rates are sampled at random, so the lifetime and share of a mode that is scattered mostly that way can be far off.", "Tunnelling between branches is in the conductivity, and is left out of the shares of the heat and of the medians.", "An element's sites are numbered in the order in which the structure lists them.", "Wavevectors q are in the reciprocal axes of the conventional cell.", "The values leave out spin–orbit coupling.", "The remaining notes are on the crystal's structure and ground state.", "The gap of an oxide of Zn, Cd, In or tetravalent Sn in r²SCAN is often half the real one."], "caution": "Some of these results are doubtful; see the notes after them.", "values": {"conductivity_W_per_m_K": 2.4, "conductivity_by_axis_W_per_m_K": {"a": 2.4, "b": 2.4, "c": 2.2}, "isotopically_pure_conductivity_W_per_m_K": 2.4, "conductivity_in_100_nm_grains_W_per_m_K": 2.0, "conductivity_by_axis_within_one_100_nm_grain_W_per_m_K": {"a": 2.1, "b": 2.1, "c": 1.8}, "frequency_below_which_heat_is_carried_in_100_nm_grains_cm-1": {"50%": 69, "90%": 162}, "percent_of_heat_by_the_lowest_three_branches_in_100_nm_grains": 57, "lattice_thermal_diffusivity_mm2_per_s": 0.76, "isochoric_heat_capacity_MJ_per_m3_K": 3.11, "heat_carriers": {"median_free_path_nm": 19, "median_speed_km_per_s": 2.9, "median_lifetime_ps": 4.7, "percent_of_heat_capacity_that_carries_half_the_heat": 0.58}, "frequency_below_which_heat_is_carried_cm-1": {"50%": 61, "90%": 151}, "percent_of_heat_by_frequency_cm-1": {"0 to 50": 31, "50 to 75": 37, "75 to 100": 13, "100 to 125": 3, "125 to 150": 5, "150 to 175": 4, "175 to 200": 1, "200 to 225": 1, "over 225": 4}, "percent_of_heat_by_branch": {"1": 22, "2": 25, "3": 15, "4": 13, "5": 2, "6": 1, "7 to 78": 23}, "modes_that_carry_the_most_heat": [{"branch": 4, "at": "q = (1/7, 0, 1/5)", "equivalent_wavevectors": 12, "frequency_cm-1": 69, "speed_km_per_s": 5.8, "lifetime_ps": 5.1, "percent_of_heat": 9.4}, {"branch": 3, "at": "q = (1/7, 0, 0)", "equivalent_wavevectors": 6, "frequency_cm-1": 56, "speed_km_per_s": 6.1, "lifetime_ps": 5.6, "percent_of_heat": 7.0}, {"branch": 3, "at": "q = (0, 0, 1/5)", "equivalent_wavevectors": 2, "frequency_cm-1": 46, "speed_km_per_s": 6.7, "lifetime_ps": 15, "percent_of_heat": 5.7}, {"branch": 1, "at": "q = (1/7, 0, 0)", "equivalent_wavevectors": 6, "frequency_cm-1": 26, "speed_km_per_s": 3.0, "lifetime_ps": 17, "percent_of_heat": 5.2}, {"branch": 2, "at": "q = (1/7, 0, 1/5)", "equivalent_wavevectors": 12, "frequency_cm-1": 35, "speed_km_per_s": 3.3, "lifetime_ps": 7.4, "percent_of_heat": 4.3}, {"branch": 2, "at": "q = (1/7, 0, 0)", "equivalent_wavevectors": 6, "frequency_cm-1": 27, "speed_km_per_s": 2.9, "lifetime_ps": 13, "percent_of_heat": 3.6}, {"branch": 1, "at": "q = (1/7, 0, 1/5)", "equivalent_wavevectors": 12, "frequency_cm-1": 32, "speed_km_per_s": 2.8, "lifetime_ps": 8.3, "percent_of_heat": 3.5}, {"branch": 2, "at": "q = (1/7, 0, 2/5)", "equivalent_wavevectors": 12, "frequency_cm-1": 54, "speed_km_per_s": 3.1, "lifetime_ps": 6.7, "percent_of_heat": 2.7}], "heat_capacity_weighted_anharmonic_linewidth_percent_of_frequency": 5.7, "that_linewidth_without_four_phonon_scattering_percent": 3.0, "cubic_forces_at_classical_thermal_displacements_percent_of_harmonic": 25, "four_phonon_percent_of_heat_carrying_phonons_scattering": 26, "tunnelling_percent_of_conductivity": 24}, "structure": {"cell": {"a": 6.134, "c": 9.957}, "sites": [["K", "2b", "1/3", "2/3", 0], ["Zn", "2a", 0, 0, 0.0693], ["Zn", "6c", 0.1733, 0.8267, 0.3153], ["Sb", "2b", "1/3", "2/3", 0.6271], ["O", "2a", 0, 0, 0.2643], ["O", "6c", 0.1783, 0.8217, 0.5111], ["O", "6c", 0.4883, 0.5117, 0.7419]], "relaxed_in": "r²SCAN", "starting_structure": "a measured one from the Crystallography Open Database"}, "ground_state": {"method": "r²SCAN", "program": "dft", "energy_above_hull_meV_per_atom": 0, "magnetic_order": "none"}, "notes_on_the_results": {"notes": ["The conductivity would be 36% higher without four-phonon scattering, and unchanged in the relaxation-time approximation.", "Our own correction for the longest sound waves, which phono3py's mesh samples poorly, gives 13% of the conductivity.", "The grains' walls are taken to scatter every phonon. The conductivity in grains includes 0.57 W/(m K) of tunnelling, which was calculated again with the walls' scattering added to the modes' widths. The values by axis within one grain include tunnelling.", "Tunnelling isn't calculated again for the mean values without four-phonon scattering and with one isotope of each element, but is held at 0.57 W/(m K).", "By the fitted force constants, the lowest optical mode at Γ is 61 cm⁻¹, moving the atoms mostly perpendicular to c, with 50% of its kinetic energy on Zn (50% on Zn2), 32% on O (28% on O3) and 18% on Sb; and the lowest mode of the waves that double the cell, at A, is 42 cm⁻¹, moving the atoms mostly perpendicular to c, with 49% of its kinetic energy on Zn (39% on Zn2 and 11% on Zn1), 23% on Sb and 21% on O (13% on O3). A mode can be low because its atoms are heavy, so these shares needn't show which atom is held most loosely.", "At 600 K its phonons are strongly damped. Heat then also shifts their frequencies, which is left out, and can change the value by a third or more.", "A separate calculation of its harmonic spectrum, by frozen waves, found no imaginary mode at its own wavevectors."]}, "run_times": {"this_property": ["Drawing of randomly displaced supercells: 3 s on 4 vCPUs (AMD EPYC).", "r²SCAN single point, 58 runs: from 28 s (78 atoms, 2×2×2 k-mesh) to 13 min (130 atoms, 12 k-points) on 4 vCPUs, summing to 1.7 h.", "r²SCAN DFPT permittivity and Born charges with their ground state (26 atoms, 75 k-points, further k-points of its own for the field's response): 7 s on one H100 GPU.", "phono3py and FourPhonon, phonon Boltzmann transport with three-phonon scattering and randomly sampled four-phonon processes, after a fit of force constants to given forces (26 atoms, 245 three-phonon q-points): 7.2 min on 16 vCPUs (AMD EPYC).", "Together these used 8.6 vCPU-hours and 7 s of an H100."]}}